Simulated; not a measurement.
{"formula": "Mg3(BO3)2", "space_group": "R-3c", "property": "elastic stiffness", "method": {"name": "r²SCAN, from the stresses under small strains with the atoms relaxed, at 0 K", "program": "dft", "known_error": "In our tests of r²SCAN on semiconductors and insulators without moments, the bulk modulus was typically 6% from the measured one (167 crystals), and the shear modulus 4%, mostly too high (57)."}, "notes": ["The remaining notes are on the crystal's structure and ground state.", "The gap in r²SCAN is typically 20 to 30% too narrow, by our tests."], "caution": "Some of these results are doubtful; see the notes after them.", "structure": {"cell": {"a": 8.016, "c": 10.94}, "sites": [["Mg", "18e", 0.3523, 0, 0.25], ["B", "12c", 0, 0, 0.1207], ["O", "36f", 0.0188, 0.1791, 0.3833]], "relaxed_in": "r²SCAN", "starting_structure": "a guess, made by putting other elements into another crystal's structure, and relaxing or resizing it with learned potentials"}, "values": {"bulk_modulus_GPa": null, "shear_modulus_GPa": null, "young_modulus_GPa": null, "poisson_ratio": null, "elastically_stable": null, "elastic_constants_GPa": null, "density_g_per_cm3": 3.12}, "measured": ["Measured on Mg3B2O6 (kotoite, Pnnm): density 3.11 g/cm³.", "Measured on Mg3(BO3)2 (kotoite, Pnnm): density 3.04 g/cm³.", "Measured on Mg3(BO3)2 (kotoite, Pnnm): density 3.1 g/cm³."], "ground_state": {"method": "r²SCAN", "program": "dft", "energy_above_hull_meV_per_atom": 172, "magnetic_order": "none"}, "notes_on_the_results": {"notes": ["A strain of about 1% moves atoms by up to 1.04 Å, and that cell ends about 50 meV per atom below the relaxed crystal. So the crystal is unstable, or only a small barrier keeps it from a lower structure, and there are no reliable elastic constants. Atoms of the site O move furthest, one of them roughly along [12−1], under the strain ε₁ = −0.2%, ε₂ = −0.8%, ε₆ = −0.9% (x along a and y in the plane of a and b).", "A linear fit to the stresses all the same gives, in GPa, C₁₁ = 54.6, C₁₂ = 355, C₁₃ = 175, C₃₃ = −252, C₄₄ = −264, C₁₄ = −150 (atoms relaxed under strains of about 1%, x along a and y in the plane of a and b). By those the crystal would be mechanically unstable, but such a fit can't show that it is. These numbers may be far off, and don't count as results.", "That fit includes the lower structure's stress, so its numbers aren't this crystal's.", "The remaining notes are on the crystal's structure and ground state.", "The crystal lies 172 meV per atom above another structure of this formula, a measured one (COD 9011448) in space group Pnnm."]}, "run_times": {"this_property": ["r²SCAN relaxation in a fixed cell for the elastic constants, 4 runs (22 atoms, 108 k-points): from 22 s (7 steps) to 47 s (20 steps) on 16 vCPUs (Intel Xeon), summing to 2.4 min."]}}